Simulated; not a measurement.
{"subject": "A step of wet etching: the B–O bond of B(OH)₂–OSi(OH)₃, attacked in water by H₃PO₄, with no further water molecules", "context": "The cluster is a free molecule that stands for one site of borosilicate glass, with no lattice to hold it. The etchant is met in hot phosphoric acid. Clusters and etchants are crossed systematically, so this needn't be a workable etch, and one step's rate isn't a film's etch rate.", "cluster_smiles": "O[Si](O)(O)[O:2][B:1](O)O", "etchant_smiles": "[OH:3]P(O)(O)=O", "numbered_atoms": "1 is the centre, 2 leaves it, and 3 or an atom like it attacks. Protons on N, O, S and halogens are free to move, so the names are of the starting forms.", "total_charge": 0, "method": {"search": "A learned potential (OrbMol-v2), with a correction for the solvent that we fitted to DFT, searched at random for the complexes, intermediates and saddles, with protons passing directly or by way of the other molecules. It kept only paths on which the named etchant breaks the named bond, though a water may bind the centre too, and which leave the cluster's other bonds whole. So an attack by another of the molecules, on another bond or on a capping group may be faster. Most of that search ran on a quicker network that we taught to copy the potential, which then refined the lowest. All structures are closed shells, so no path by way of radicals, or of the solid's own electrons and holes, was searched.", "structures_and_vibrations": "B3LYP-D4 in PySCF, in a C-PCM continuum of water with SMD's radii (but at least 2 Å for metals), then converged the lowest candidates, followed each saddle downhill to both its ends by relaxations in short steps, and gave the vibrations, by differences of its forces. Its basis is def2-SVP on H to F, and def2-TZVP on heavier atoms without the main groups' f functions, with diffuse functions on N, chalcogens and halogens. Every structure, vibration and energy here is from DFT or beyond. ", "energies": "Final energies are single points by PySCF, in the def2-TZVPD basis with density fitting, in SMD's continuum of water at 25 °C, with SMD18's radii for Br and I and at least 2 Å for each metal. Elements past Kr have def2's scalar-relativistic core potentials, and there is no other relativity, no spin–orbit coupling and no counterpoise correction. The second continuum is C-PCM, with 1.2 times the van der Waals radii (1.32 Å for H, and at least 2.4 Å for metals) and no surface tensions. The values in a vacuum are on the same structures. There most ions with two or more negative charges don't bind their last electrons, which only the basis holds in. CCSD(T) is a composite estimate of its basis limit in a vacuum, with ωB97M-V's solvation energy added: Hartree–Fock in quadruple zeta, MP2's correlation extrapolated from triple and quadruple zeta (both by PySCF), and Psi4's DLPNO-CCSD(T) less its local MP2 in triple zeta, with its normal cut-offs, but for a tight one on pairs and looser ones on triples. The bases are jun-cc-pV(n+d)Z for H, B to F and Al to Cl, cc-pwCVnZ for the d block, and aug-cc-pwCVnZ less its highest diffuse shell for the heavier p block, with core potentials from Cu on. The d block's outer cores and the heavier p block's d shells are correlated, and other cores are frozen. On 14 small reactions of ours, the local approximation was 0.014 eV (0.6% of their mean size) from canonical CCSD(T) on average, and at most 0.04 eV (3%), and bound every complex a little too weakly.", "charges_and_bond_orders": "Charges, Wiberg's bond orders (both in intrinsic atomic orbitals) and frontier levels are ωB97M-V's in SMD. Atoms are numbered by their lines in that point's own structure, and angles are in degrees.", "free_energies": "A free energy adds to each method's energy the zero-point and thermal terms of a rigid rotor and harmonic oscillator, with Grimme's free-rotor entropy for soft modes, at 1 mol/L. Each state is the lowest arrangement that was found for it, with no symmetry number or entropy of conformers, so values are for one bond. Changes of conformer and of hydrogen bonds, the moves of protons away from an intermediate's centre or within the reactants' and products' complexes, and a metal's uptake of water are all taken to be fast.", "barriers_and_rates": "The barrier is the largest rise in free energy along the path, from the separate reactants, their complex, or any intermediate that is reached before that rise's top. B3LYP-D4, with estimated thermal terms, judges which minima off the path are so reached. But where such a minimum seemed deep enough to raise the barrier, and its way in lay within about 30 kJ/mol of that top, ωB97M-V at 25 °C settles it for all methods. Every method's barrier is along the path that is lowest by ωB97M-V, which needn't be its own lowest. Rates are Eyring's, with no tunnelling or recrossing. The continuum is that of pure water at 25 °C at every temperature, which is a rough stand-in for a hot or concentrated bath, and its own entropy is counted in the energy. Bringing molecules together costs a gas's entropy here, so a barrier from the separate reactants probably grows too fast with temperature, by roughly 15 kJ/mol in 100 K, and these rates give no reliable activation energy."}, "known_errors": "These calculations missed their check against measurements, in every method. On 31 measured rates of molecules in water, ωB97M-V's barriers are 13 kJ/mol (17%) off on average, which is over a hundredfold in rate. It orders 49 of 53 clearly different pairs of molecules' rates rightly, but its differences are about as far off as the measured ones are large. Against 19 etch rates of Si, Ge and their compounds, each taken as one site's barrier, it's 27 kJ/mol (30%) off, and orders only 16 of 21 clear pairs rightly, so it doesn't predict selectivities. Its 22 activation energies are 30 kJ/mol (51%) too low on average. No molecule tested an oxidation, fluoride's attack on Si, or any bond of Si or Ge but Si–O, and nothing tested HfO₂, ZrO₂, a low-k film or any III–V compound but AlN. For four reactions of fluoroborates, ωB97M-V's barriers are 16 kJ/mol (17%) off on average. In our own tests, three new searches in place of the one, with an earlier and less thorough way of following them up, moved 102 barriers by 4 kJ/mol (6%) on average, 13 of them by over 10, and by at most 26. Converging and vibrating the structures again in a triple-zeta basis on every atom moved 21 smaller cases' barriers by 1.2 kJ/mol (1.4%) on average, and by at most 4. The forces leave out the grid's response. Adding it, on a finer grid, moved 34 structures' free energies by 0.3 kJ/mol on average (0.4% of a typical barrier), and by at most 3.", "separate_reactants": {"about": "The zero of every level is the cluster alone at 1 mol/L, and the etchant together with its waters at 1 mol/L, each in the continuum.", "cluster": {"centre": "B2", "centre's_charge": 0.99, "centre's_neighbours": [{"atoms": "B2–O4", "group": "O(Si), which leaves", "length_ang": 1.375, "bond_order": 0.94, "charge": -0.89, "hydrogen_bonds_accepted": 0}, {"atoms": "B2–O1", "group": "OH", "length_ang": 1.367, "bond_order": 1.01, "charge": -0.75, "hydrogen_bonds_accepted": 0, "angle_from_the_leaving_atom": 121}, {"atoms": "B2–O3", "group": "OH", "length_ang": 1.369, "bond_order": 1.0, "charge": -0.75, "hydrogen_bonds_accepted": 0, "angle_from_the_leaving_atom": 119}], "highest_filled_eV": -11.565, "lowest_empty_eV": 0.49}, "etchant_with_its_waters": {"molecules": "H₃PO₄", "highest_filled_eV": -11.412}}, "mechanism": "associative: the centre takes a new group, and the bond breaks afterwards", "lowest_path_found": [{"point": "the reactants' complex", "molecules": "BSiH₅O₆ + H₃PO₄", "free_energy_at_25_C_kJ_per_mol": {"ωB97M-V": 6.3, "PBE0-D3(BJ)": -1.9, "r²SCAN-D4": -1.4, "LC-ωPBE-D3(BJ)": 5.4, "CCSD(T)": 7.4, "ωB97M-V in C-PCM": 1.8}, "energy_without_thermal_terms_by_ωB97M-V_kJ_per_mol": -51.3, "centre": "B6", "centre's_charge": 1.01, "centre's_neighbours": [{"atoms": "B6–O5", "group": "O(Si), which leaves", "length_ang": 1.364, "bond_order": 0.96, "charge": -0.87, "hydrogen_bonds_accepted": 0}, {"atoms": "B6–O7", "group": "OH", "length_ang": 1.365, "bond_order": 1.02, "charge": -0.74, "hydrogen_bonds_accepted": 0, "angle_from_the_leaving_atom": 121}, {"atoms": "B6–O8", "group": "OH", "length_ang": 1.38, "bond_order": 0.95, "charge": -0.71, "hydrogen_bonds_accepted": 1, "angle_from_the_leaving_atom": 120}]}, {"point": "saddle 1", "what": "Between the two ends of its descents, B6–O12 forms and H19 moves from O9 to O5.", "unstable_mode_per_cm": "816i", "that_mode_mostly_changes": ["O9–H19", "O5–H19"], "free_energy_at_25_C_kJ_per_mol": {"ωB97M-V": 52.2, "PBE0-D3(BJ)": 48.1, "r²SCAN-D4": 45.1, "LC-ωPBE-D3(BJ)": 46.6, "CCSD(T)": 58.9, "ωB97M-V in C-PCM": 49.7}, "energy_without_thermal_terms_by_ωB97M-V_kJ_per_mol": 11.5, "centre": "B6", "centre's_charge": 0.89, "centre's_neighbours": [{"atoms": "B6–O5", "group": "OH(Si), which leaves", "length_ang": 1.538, "bond_order": 0.63, "charge": -0.82, "hydrogen_bonds_accepted": 0}, {"atoms": "B6–O7", "group": "OH", "length_ang": 1.42, "bond_order": 0.89, "charge": -0.79, "hydrogen_bonds_accepted": 0, "angle_from_the_leaving_atom": 107}, {"atoms": "B6–O8", "group": "OH", "length_ang": 1.428, "bond_order": 0.86, "charge": -0.78, "hydrogen_bonds_accepted": 0, "angle_from_the_leaving_atom": 109}, {"atoms": "B6–O12", "group": "O(P)", "length_ang": 1.556, "bond_order": 0.63, "charge": -0.86, "hydrogen_bonds_accepted": 0, "angle_from_the_leaving_atom": 104}], "other_changing_bonds": [{"atoms": "O5–H19", "length_ang": 1.199, "bond_order": 0.4}, {"atoms": "O9–H19", "length_ang": 1.222, "bond_order": 0.4}]}, {"point": "intermediate 1", "what": "an adduct", "molecules": "BSiH₈PO₁₀", "free_energy_at_25_C_kJ_per_mol": {"ωB97M-V": 48.9, "PBE0-D3(BJ)": 46.1, "r²SCAN-D4": 45.6, "LC-ωPBE-D3(BJ)": 45.0, "CCSD(T)": 54.0, "ωB97M-V in C-PCM": 47.4}, "energy_without_thermal_terms_by_ωB97M-V_kJ_per_mol": -5.3, "centre": "B6", "centre's_charge": 0.92, "centre's_neighbours": [{"atoms": "B6–O5", "group": "OH(Si), which leaves", "length_ang": 1.655, "bond_order": 0.48, "charge": -0.74, "hydrogen_bonds_accepted": 0}, {"atoms": "B6–O7", "group": "OH", "length_ang": 1.4, "bond_order": 0.94, "charge": -0.77, "hydrogen_bonds_accepted": 0, "angle_from_the_leaving_atom": 109}, {"atoms": "B6–O8", "group": "OH", "length_ang": 1.422, "bond_order": 0.86, "charge": -0.74, "hydrogen_bonds_accepted": 1, "angle_from_the_leaving_atom": 106}, {"atoms": "B6–O13", "group": "O(P)", "length_ang": 1.484, "bond_order": 0.72, "charge": -0.86, "hydrogen_bonds_accepted": 0, "angle_from_the_leaving_atom": 99}]}, {"point": "saddle 2", "what": "Between the two ends of its descents, B6–O5 breaks.", "unstable_mode_per_cm": "90i", "that_mode_mostly_changes": ["O5–B6"], "free_energy_at_25_C_kJ_per_mol": {"ωB97M-V": 51.7, "PBE0-D3(BJ)": 50.0, "r²SCAN-D4": 48.6, "LC-ωPBE-D3(BJ)": 50.0, "CCSD(T)": 57.4, "ωB97M-V in C-PCM": 50.2}, "energy_without_thermal_terms_by_ωB97M-V_kJ_per_mol": -6.1, "centre": "B6", "centre's_charge": 0.92, "centre's_neighbours": [{"atoms": "B6–O5", "group": "OH(Si), which leaves", "length_ang": 1.793, "bond_order": 0.38, "charge": -0.78, "hydrogen_bonds_accepted": 0}, {"atoms": "B6–O7", "group": "OH", "length_ang": 1.387, "bond_order": 0.96, "charge": -0.76, "hydrogen_bonds_accepted": 0, "angle_from_the_leaving_atom": 106}, {"atoms": "B6–O8", "group": "OH", "length_ang": 1.405, "bond_order": 0.9, "charge": -0.74, "hydrogen_bonds_accepted": 1, "angle_from_the_leaving_atom": 102}, {"atoms": "B6–O13", "group": "O(P)", "length_ang": 1.459, "bond_order": 0.76, "charge": -0.85, "hydrogen_bonds_accepted": 0, "angle_from_the_leaving_atom": 99}]}, {"point": "the products' complex", "molecules": "BH₄PO₆ + SiH₄O₄", "free_energy_at_25_C_kJ_per_mol": {"ωB97M-V": 19.9, "PBE0-D3(BJ)": 14.6, "r²SCAN-D4": 14.9, "LC-ωPBE-D3(BJ)": 19.9, "CCSD(T)": 20.2, "ωB97M-V in C-PCM": 18.4}, "energy_without_thermal_terms_by_ωB97M-V_kJ_per_mol": -36.8, "centre": "B6", "centre's_charge": 0.99, "centre's_neighbours": [{"atoms": "B6–O5", "group": "OH(Si), which leaves", "length_ang": 5.674, "bond_order": 0, "charge": -0.9, "hydrogen_bonds_accepted": 0}, {"atoms": "B6–O7", "group": "OH", "length_ang": 1.36, "bond_order": 1.03, "charge": -0.74, "hydrogen_bonds_accepted": 0}, {"atoms": "B6–O8", "group": "OH", "length_ang": 1.354, "bond_order": 1.05, "charge": -0.75, "hydrogen_bonds_accepted": 0}, {"atoms": "B6–O12", "group": "O(P)", "length_ang": 1.4, "bond_order": 0.86, "charge": -0.84, "hydrogen_bonds_accepted": 0}]}], "barrier": {"at_25_C_kJ_per_mol": {"ωB97M-V": 52.2, "PBE0-D3(BJ)": 51.8, "r²SCAN-D4": 50.0, "LC-ωPBE-D3(BJ)": 50.0, "CCSD(T)": 58.9, "ωB97M-V in C-PCM": 50.2}, "range_over_the_methods_kJ_per_mol": 8.9, "that_range_as_percent_of_ωB97M-V's_barrier": 17, "by_ωB97M-V_it_runs": "from the separate reactants to saddle 1", "its_parts_by_ωB97M-V_kJ_per_mol": {"energy_in_a_vacuum": -19.5, "the_continuum": 30.9, "zero_point_energy": -8.3, "thermal_enthalpy": 0.8, "minus_T_times_entropy": 48.3}, "the_same_rise_by_the_structures'_B3LYP-D4_kJ_per_mol": 52.9}, "rates": [{"celsius": 25, "barrier_by_ωB97M-V_kJ_per_mol": 52.2, "log10_of_the_rate_per_second_with_1_mol_per_L_of_etchant": {"ωB97M-V": 3.6, "PBE0-D3(BJ)": 3.7, "r²SCAN-D4": 4.0, "LC-ωPBE-D3(BJ)": 4.0, "CCSD(T)": 2.5, "ωB97M-V in C-PCM": 4.0}, "log10_of_the_dilute_rate_constant_from_the_separate_reactants_by_ωB97M-V_L_per_mol_s": 3.6}, {"celsius": 80, "barrier_by_ωB97M-V_kJ_per_mol": 62.0, "log10_of_the_rate_per_second_with_1_mol_per_L_of_etchant": {"ωB97M-V": 3.7, "PBE0-D3(BJ)": 4.0, "r²SCAN-D4": 4.2, "LC-ωPBE-D3(BJ)": 3.9, "CCSD(T)": 2.8, "ωB97M-V in C-PCM": 3.9}}, {"celsius": 160, "barrier_by_ωB97M-V_kJ_per_mol": 76.9, "log10_of_the_rate_per_second_with_1_mol_per_L_of_etchant": {"ωB97M-V": 3.7, "PBE0-D3(BJ)": 3.9, "r²SCAN-D4": 4.1, "LC-ωPBE-D3(BJ)": 3.9, "CCSD(T)": 3.0, "ωB97M-V in C-PCM": 3.9}}], "another_path": {"mechanism": "associative: the centre takes a new group, and the bond breaks afterwards", "points": ["the reactants' complex", {"point": "saddle 3", "what": "Between the two ends of its descents, B6–O12 forms.", "unstable_mode_per_cm": "185i", "that_mode_mostly_changes": ["B6–O12"], "free_energy_at_25_C_kJ_per_mol": {"ωB97M-V": 36.5, "PBE0-D3(BJ)": 34.0, "r²SCAN-D4": 30.7, "LC-ωPBE-D3(BJ)": 35.8, "CCSD(T)": 41.8, "ωB97M-V in C-PCM": 32.3}, "energy_without_thermal_terms_by_ωB97M-V_kJ_per_mol": -21.0, "centre": "B6", "centre's_charge": 0.9, "centre's_neighbours": [{"atoms": "B6–O5", "group": "O(Si), which leaves", "length_ang": 1.412, "bond_order": 0.85, "charge": -0.88, "hydrogen_bonds_accepted": 0}, {"atoms": "B6–O7", "group": "OH", "length_ang": 1.429, "bond_order": 0.85, "charge": -0.74, "hydrogen_bonds_accepted": 1, "angle_from_the_leaving_atom": 112}, {"atoms": "B6–O8", "group": "OH", "length_ang": 1.398, "bond_order": 0.93, "charge": -0.77, "hydrogen_bonds_accepted": 0, "angle_from_the_leaving_atom": 116}, {"atoms": "B6–O12", "group": "O(P)", "length_ang": 1.838, "bond_order": 0.38, "charge": -0.93, "hydrogen_bonds_accepted": 0, "angle_from_the_leaving_atom": 102}]}, {"point": "intermediate 2", "what": "an adduct", "molecules": "BSiH₈PO₁₀", "free_energy_at_25_C_kJ_per_mol": {"ωB97M-V": 31.7, "PBE0-D3(BJ)": 27.4, "r²SCAN-D4": 25.0, "LC-ωPBE-D3(BJ)": 28.1, "CCSD(T)": 36.8, "ωB97M-V in C-PCM": 27.5}, "energy_without_thermal_terms_by_ωB97M-V_kJ_per_mol": -22.7, "centre": "B6", "centre's_charge": 0.89, "centre's_neighbours": [{"atoms": "B6–O5", "group": "O(Si), which leaves", "length_ang": 1.434, "bond_order": 0.81, "charge": -0.9, "hydrogen_bonds_accepted": 0}, {"atoms": "B6–O7", "group": "OH", "length_ang": 1.46, "bond_order": 0.79, "charge": -0.74, "hydrogen_bonds_accepted": 1, "angle_from_the_leaving_atom": 109}, {"atoms": "B6–O8", "group": "OH", "length_ang": 1.416, "bond_order": 0.9, "charge": -0.79, "hydrogen_bonds_accepted": 0, "angle_from_the_leaving_atom": 113}, {"atoms": "B6–O12", "group": "O(P)", "length_ang": 1.651, "bond_order": 0.53, "charge": -0.89, "hydrogen_bonds_accepted": 0, "angle_from_the_leaving_atom": 106}]}, {"point": "saddle 4", "what": "Between the two ends of its descents, H19 moves from O9 to O5.", "unstable_mode_per_cm": "774i", "that_mode_mostly_changes": ["O9–H19", "O5–H19"], "free_energy_at_25_C_kJ_per_mol": {"ωB97M-V": 54.3, "PBE0-D3(BJ)": 47.3, "r²SCAN-D4": 44.8, "LC-ωPBE-D3(BJ)": 47.1, "CCSD(T)": 60.1, "ωB97M-V in C-PCM": 50.8}, "energy_without_thermal_terms_by_ωB97M-V_kJ_per_mol": 8.0, "centre": "B6", "centre's_charge": 0.9, "centre's_neighbours": [{"atoms": "B6–O5", "group": "OH(Si), which leaves", "length_ang": 1.562, "bond_order": 0.6, "charge": -0.83, "hydrogen_bonds_accepted": 0}, {"atoms": "B6–O7", "group": "OH", "length_ang": 1.428, "bond_order": 0.85, "charge": -0.77, "hydrogen_bonds_accepted": 1, "angle_from_the_leaving_atom": 110}, {"atoms": "B6–O8", "group": "OH", "length_ang": 1.417, "bond_order": 0.89, "charge": -0.78, "hydrogen_bonds_accepted": 0, "angle_from_the_leaving_atom": 111}, {"atoms": "B6–O12", "group": "O(P)", "length_ang": 1.534, "bond_order": 0.67, "charge": -0.85, "hydrogen_bonds_accepted": 0, "angle_from_the_leaving_atom": 103}], "other_changing_bonds": [{"atoms": "O5–H19", "length_ang": 1.198, "bond_order": 0.4}, {"atoms": "O9–H19", "length_ang": 1.216, "bond_order": 0.4}]}, "intermediate 1", "saddle 2", "the products' complex"], "barrier_at_25_C_kJ_per_mol": {"ωB97M-V": 54.3, "PBE0-D3(BJ)": 51.8, "r²SCAN-D4": 50.0, "LC-ωPBE-D3(BJ)": 50.0, "CCSD(T)": 60.1, "ωB97M-V in C-PCM": 50.8}}, "net_reaction": {"about": "That bond's reaction with the neutral reagent, between separate molecules in the continuum with no explicit water, each at 1 mol/L but for water, which is pure. Against eight measured equilibria, ωB97M-V's net reactions are 28 kJ/mol (109%) too favourable for the four in which HF replaces a borate's OH, and 6 (47%) off on average for the rest.", "smiles": "O=P(O)(O)O + OB(O)O[Si](O)(O)O >> O=P(O)(O)OB(O)O + O[Si](O)(O)O", "free_energy_at_25_C_kJ_per_mol": {"ωB97M-V": 6.8, "PBE0-D3(BJ)": 7.2, "r²SCAN-D4": 7.4, "LC-ωPBE-D3(BJ)": 7.4, "CCSD(T)": 6.7, "ωB97M-V in C-PCM": 8.0}, "energy_without_thermal_terms_by_ωB97M-V_kJ_per_mol": 6.8}, "starts_in_the_search": 10687, "series": ["B–OSi(OH)₃, with OH or F on the centre, in which what changes is the number of F groups on the centre", "B(OH)₂ bound to a bridge, in which what changes is the group that leaves", "B(OH)₂–OSi(OH)₃ with each etchant"], "structures_ang": {"the separate cluster": ["O 2.422 1.452 0.560", "B 1.533 0.458 0.258", "O 1.956 -0.838 0.142", "O 0.203 0.745 0.060", "Si -1.135 -0.137 -0.262", "O -1.400 -1.011 1.094", "O -0.992 -1.056 -1.603", "O -2.360 0.864 -0.652", "H 2.009 2.328 0.617", "H 2.907 -0.954 0.293", "H -2.158 -1.614 1.121", "H -0.351 -1.783 -1.606", "H -2.633 1.546 -0.021"], "the reactants' complex": ["O 1.432 -1.203 -0.550", "Si 1.445 -0.649 1.008", "O 2.595 -1.360 1.913", "O 1.683 0.947 0.930", "O 0.063 -1.076 1.752", "B -1.281 -0.861 1.846", "O -2.019 -1.434 2.841", "O -1.924 -0.052 0.932", "O -1.627 0.622 -1.620", "P -0.305 1.359 -2.043", "O -0.667 2.118 -3.374", "O 0.256 2.196 -0.952", "O 0.694 0.293 -2.619", "H 1.233 -2.138 -0.720", "H 3.525 -1.252 1.664", "H 1.173 1.480 0.263", "H -1.488 -1.971 3.449", "H -2.871 0.055 1.116", "H -1.692 0.373 -0.651", "H -1.272 2.874 -3.273", "H 1.046 -0.322 -1.911"], "saddle 1": ["O -0.892 -1.882 1.900", "Si -1.749 -0.745 1.108", "O -2.870 -1.593 0.296", "O -2.500 0.340 2.064", "O -0.790 0.063 0.012", "B 0.389 0.945 0.456", "O 0.086 2.278 0.070", "O 0.662 0.690 1.835", "O 0.130 -0.668 -2.066", "P 1.543 -0.197 -1.762", "O 2.063 0.920 -2.728", "O 1.598 0.390 -0.350", "O 2.602 -1.341 -1.932", "H -0.069 -1.577 2.315", "H -3.587 -1.127 -0.160", "H -1.971 1.003 2.533", "H 0.811 2.888 0.263", "H 0.534 1.478 2.380", "H -0.515 -0.373 -1.070", "H 2.131 0.692 -3.674", "H 2.394 -2.185 -1.489"], "intermediate 1": ["O 3.287 1.354 -0.683", "Si 1.705 1.022 -0.716", "O 0.952 2.338 -0.182", "O 1.273 0.487 -2.187", "O 1.441 -0.270 0.371", "B 0.076 -1.197 0.493", "O 0.311 -2.431 -0.124", "O -0.222 -1.274 1.881", "O -2.388 0.141 1.688", "P -2.017 0.619 0.236", "O -3.274 0.332 -0.673", "O -1.683 2.060 0.119", "O -0.861 -0.314 -0.246", "H 3.928 0.753 -1.094", "H -0.037 2.328 -0.061", "H 0.363 0.184 -2.333", "H 0.441 -2.363 -1.081", "H -0.169 -2.178 2.225", "H -1.668 -0.460 2.049", "H -3.621 -0.578 -0.643", "H 2.164 -0.552 0.961"], "saddle 2": ["O 3.327 1.389 -0.730", "Si 1.753 1.010 -0.762", "O 0.961 2.383 -0.462", "O 1.392 0.264 -2.160", "O 1.403 -0.130 0.435", "B 0.015 -1.265 0.449", "O 0.447 -2.393 -0.234", "O -0.248 -1.398 1.823", "O -2.412 0.088 1.726", "P -2.029 0.571 0.276", "O -3.318 0.390 -0.611", "O -1.595 1.984 0.190", "O -0.967 -0.448 -0.257", "H 3.995 0.728 -0.968", "H -0.001 2.321 -0.216", "H 0.475 0.010 -2.350", "H 0.482 -2.276 -1.194", "H 0.070 -2.228 2.208", "H -1.731 -0.543 2.090", "H -3.724 -0.495 -0.598", "H 1.705 0.039 1.345"], "the products' complex": ["O -1.841 -0.609 -0.979", "Si -1.513 0.983 -0.820", "O -1.450 1.496 0.738", "O 0.035 1.223 -1.299", "O -2.636 1.775 -1.687", "B 1.107 -2.086 0.123", "O 2.315 -2.698 0.252", "O 0.157 -2.510 -0.743", "O 2.172 1.036 0.344", "P 1.699 0.174 1.577", "O 0.626 0.999 2.376", "O 0.828 -0.985 0.942", "O 2.827 -0.233 2.426", "H -2.758 -0.925 -1.017", "H -2.275 1.605 1.239", "H 0.309 0.927 -2.182", "H 2.435 -3.447 -0.352", "H -0.618 -1.906 -0.801", "H 1.453 1.199 -0.325", "H -0.186 1.237 1.847", "H -2.684 2.744 -1.659"], "saddle 3": ["O 2.052 0.711 0.839", "Si 1.357 1.632 -0.354", "O 0.608 2.944 0.260", "O 2.493 2.289 -1.318", "O 0.402 0.608 -1.147", "B -0.946 0.187 -1.114", "O -1.134 -1.027 -1.843", "O -1.900 1.205 -1.197", "O -1.279 -2.315 2.329", "P -0.492 -1.622 1.162", "O -0.338 -2.668 0.006", "O -1.129 -0.368 0.629", "O 0.882 -1.379 1.848", "H 2.694 1.123 1.438", "H -0.160 2.821 0.837", "H 3.114 1.710 -1.784", "H -2.063 -1.198 -2.060", "H -2.811 0.883 -1.231", "H -2.133 -2.716 2.085", "H -0.611 -2.237 -0.869", "H 1.394 -0.583 1.484"], "intermediate 2": ["O 1.986 0.771 0.911", "Si 1.358 1.648 -0.354", "O 0.668 3.030 0.173", "O 2.549 2.194 -1.323", "O 0.376 0.631 -1.112", "B -0.969 0.151 -0.985", "O -1.127 -1.034 -1.824", "O -1.942 1.171 -1.123", "O -1.272 -2.322 2.264", "P -0.462 -1.657 1.103", "O -0.316 -2.678 -0.064", "O -1.110 -0.392 0.568", "O 0.898 -1.390 1.791", "H 2.603 1.199 1.527", "H -0.126 2.978 0.725", "H 3.140 1.555 -1.749", "H -2.054 -1.201 -2.050", "H -2.848 0.843 -1.036", "H -2.123 -2.729 2.019", "H -0.614 -2.215 -0.935", "H 1.384 -0.551 1.474"], "saddle 4": ["O -2.762 -1.548 0.716", "Si -1.743 -0.456 1.358", "O -2.389 1.025 1.572", "O -1.324 -1.158 2.766", "O -0.449 -0.243 0.341", "B 0.423 1.051 0.272", "O -0.394 2.192 0.006", "O 1.128 1.245 1.486", "O 0.619 -1.550 -1.339", "P 1.622 -0.481 -1.739", "O 1.614 -0.146 -3.268", "O 1.366 0.781 -0.907", "O 3.112 -0.950 -1.617", "H -3.185 -1.360 -0.135", "H -1.909 1.733 1.086", "H -0.742 -0.677 3.373", "H -0.762 2.177 -0.889", "H 1.651 0.471 1.734", "H -0.040 -1.040 -0.453", "H 0.774 0.192 -3.627", "H 3.388 -1.257 -0.734"]}, "run_times": ["search by a learned potential (OrbMol-v2) plus a model of solvation, 3 runs (12 to 21 atoms): 113 to 1,679 s each on 16 vCPUs (AMD EPYC, Intel Xeon).", "convergence of saddles, with the descents to their ends, by B3LYP-D4 in C-PCM water, in PySCF, 6 runs (21 atoms): 433 to 1,113 s each on 8 vCPUs (AMD EPYC).", "relaxation of the lowest candidates by B3LYP-D4 in C-PCM water, in PySCF, 5 runs (21 atoms): 147 to 810 s each on 8 vCPUs (AMD EPYC).", "vibrations by B3LYP-D4 in C-PCM water, in PySCF, 9 runs (13 to 21 atoms): 165 to 747 s each on 16 vCPUs (AMD EPYC, Intel Xeon).", "def2-TZVPD single points in PySCF, in four functionals in SMD water, and in ωB97M-V also in C-PCM and a vacuum, 14 runs (8 to 21 atoms): 118 to 1,027 s each on 4 vCPUs (AMD EPYC, Intel Xeon).", "relaxation of the lowest candidates by B3LYP-D4 in C-PCM water, in PySCF, 4 runs (8 to 13 atoms): 57 to 233 s each on 4 vCPUs (AMD EPYC).", "search by a learned potential (OrbMol-v2) plus a model of solvation, 2 runs (8 to 9 atoms): 161 to 208 s each on 4 vCPUs (AMD EPYC).", "vibrations by B3LYP-D4 in C-PCM water, in PySCF, 3 runs (8 to 12 atoms): 62 to 234 s each on 4 vCPUs (AMD EPYC)."]}